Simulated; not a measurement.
{"formula": "BiMg2O2(PO4)", "space_group": "Pnma", "property": "band gap", "method": {"name": "HSE06, without phonons or spin–orbit coupling, but for the values that name the coupling", "program": "dft", "known_error": "In our tests on 56 compounds of Tl, Pb or Bi, HSE06 without spin–orbit coupling missed the measured gap by 0.5 eV on average, and was usually too wide."}, "notes": ["HSE06's band edges were sought on its k-mesh, at points where the ground state's bands lie at or near their edges, and where its own levels pointed to a narrower gap. So a place that symmetry doesn't fix is usually taken from those bands, and is only rough.", "The change that spin–orbit coupling makes to the gap is from HSE06 made self-consistent with it.", "HSE06's band edges weren't searched for again with the coupling, so its gap with that may really be narrower.", "In our tests on 16 gaps under 4 eV, HSE06 with the coupling was 0.2 eV narrower than measured on average, and it can be 1 eV narrower in an ionic crystal.", "Coordinates of k are in the reciprocal axes of the conventional cell."], "caution": "The crystal's structure or ground state is in some doubt; see the notes after the results.", "structure": {"cell": {"a": 11.901, "b": 5.286, "c": 7.808}, "sites": [["Bi", "4c", 0.0971, 0.25, 0.0088], ["Mg", "4c", 0.4011, 0.25, 0.1906], ["Mg", "4c", 0.4058, 0.25, 0.7984], ["P", "4c", 0.1983, 0.25, 0.4823], ["O", "4c", 0.2551, 0.25, 0.3068], ["O", "4c", 0.284, 0.25, 0.6274], ["O", "8d", 0.0045, 0.5019, 0.8281], ["O", "8d", 0.1245, 0.0077, 0.4946]], "relaxed_in": "r²SCAN", "starting_structure": "a calculated one from the Materials Project"}, "values": {"band_gap_eV": 5.08, "gap_type": "direct", "valence_top_at": "near k = (0, 0, 0.47)", "conduction_bottom_at": "near k = (0, 0, 0.47)", "least_direct_gap_eV": 5.08, "band_gap_with_spin_orbit_eV": 4.64, "least_direct_gap_with_spin_orbit_eV": 4.64}, "ground_state": {"method": "r²SCAN", "program": "dft", "energy_above_hull_meV_per_atom": 0, "band_gap_eV": 4.32, "band_gap_with_spin_orbit_eV": 3.87, "magnetic_order": "none"}, "notes_on_the_results": {"notes": ["The valence bands are as high at a point near k = (0, 0.13, 0.5), to within 0.01 eV.", "The remaining notes are on the crystal's structure and ground state.", "The ground state's band edges weren't searched for again with spin–orbit coupling, so its gap with that may be too wide."]}, "run_times": {"this_property": ["HSE06 single point with band energies, 2 runs (40 atoms, 18 k-points): 55 s (bands at 2 k-points) and 59 s (bands at 9 k-points) on 16 vCPUs (AMD EPYC).", "HSE06+SOC single point with band energies (40 atoms, 18 k-points, bands at 2 k-points): 13 min on 8 vCPUs (AMD EPYC).", "Together these used 2.2 vCPU-hours."]}}